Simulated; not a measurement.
{"formula": "Rb2TiCl2F4", "space_group": "C2/m", "property": "orbital make-up of the electronic states", "method": {"name": "r²SCAN, with Löwdin's projections of the states", "program": "our DFT code", "known_error": "In our tests on 61 crystals, our DFT code and VASP agreed within 0.05 eV on a centre and 1 point on a share nine times in ten, but another choice of orbitals often changes a share by 10 to 60% of itself, and typically moves a centre by 0.1 eV, or by 0.3 for an early metal's d and 0.7 for a metal's p."}, "notes": ["Our DFT code projects the states on free atoms' orbitals, made orthogonal by Löwdin's method, and our own script averages over energy, so counts and shares are approximate.", "A shell's centre is the mean energy of the middle 80% of its filled states, over all its element's atoms, and its marks are the means around their 10% and 90% points. Its count includes its share of the bonds, so a formally empty shell has one too.", "What a shell has below the lowest energy that is counted, as in the 2s bands of N, O and F, is left out, so its count can be short.", "Energies are from the valence-band top, and states are counted down to −12 eV, or −17 for Rb 4p. A shell may have gaps between its marks, so its centre is a mean and needn't be a level. Weight in a distant band can pull a mark far out, and the centre too.", "The shares of the highest filled and the lowest empty state are means over any states that are degenerate with them. Those within 0.3 eV can differ, since a flatter band nearby can outweigh that state.", "The rest of the states lies in shells that aren't named, such as most elements' outer s, or in no orbital, as between the atoms. Most metals' empty p shells aren't projected on, so their neighbours' counts and shares take in part of that weight.", "These states are calculated without spin–orbit coupling, which would split Rb 4p.", "The remaining notes are on the crystal's structure and ground state.", "The gap of a halide in r²SCAN is typically 25 to 35% too narrow, by our tests."], "values": {"filled_shells": {"Rb 4p": {"electrons_per_atom": 6.0, "centre_eV": -7.84, "lower_mark_eV": -8.1, "upper_mark_eV": -7.6}, "Ti 3d": {"electrons_per_atom": 1.9, "centre_eV": -3.16, "lower_mark_eV": -4.0, "upper_mark_eV": -1.9}, "Cl 3p": {"electrons_per_atom": 5.6, "centre_eV": -0.62, "lower_mark_eV": -2.2, "upper_mark_eV": -0.1}, "F 2p": {"electrons_per_atom": 5.6, "centre_eV": -2.58, "lower_mark_eV": -3.8, "upper_mark_eV": -1.4}}, "shares_within_0.3_eV_of_the_valence_band_top_percent": {"Cl 3p": 90, "F 2p": 8, "Ti 3d": 1, "the rest": 1}, "shares_within_0.3_eV_of_the_conduction_band_bottom_percent": {"Ti 3d": 82, "F 2p": 11, "Cl 3p": 4, "the rest": 2}, "shares_of_the_highest_filled_state_percent": {"Cl 3p": 87, "F 2p": 10, "Ti 3d": 2, "the rest": 1}, "shares_of_the_lowest_empty_state_percent": {"Ti 3d": 83, "F 2p": 10, "Cl 3p": 4, "the rest": 3}}, "structure": {"cell": {"a": 12.087, "b": 6.173, "c": 5.116, "beta": 93.04}, "sites": [["Rb", "4i", 0.3612, 0, 0.346], ["Ti", "2a", 0, 0, 0], ["Cl", "4i", 0.1817, 0, 0.8263], ["F", "8j", 0.0461, 0.2165, 0.2323]], "relaxed_in": "r²SCAN", "starting_structure": "a calculated one from the Alexandria database"}, "ground_state": {"method": "r²SCAN", "program": "our DFT code", "energy_above_hull_meV_per_atom": 29, "magnetic_order": "none"}, "notes_on_the_results": {"notes": ["The highest energy at which Rb 4p holds most of the states is −7.62 eV, and the next band begins 3.50 eV above that."]}, "run_times": {"this_property": ["Our DFT code, r²SCAN single point with density of states (9 atoms, 5×5×5 k-mesh, 1,100-point k-mesh for the density of states): 17 s on 16 vCPUs (Intel Xeon)."]}}